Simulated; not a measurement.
{"formula": "Bi2O3", "space_group": "P2_1/c", "property": "sound speeds, the Debye temperature, and rough estimates of the thermal conductivity", "method": {"name": "Christoffel's equation for sound, starting from the crystal as relaxed in PBEsol", "program": "dft", "run_in": "PBEsol", "by_quantity": ["Debye temperature, longitudinal speed of sound, transverse speed of sound: PBEsol, from the elastic constants"], "in_general": "The elastic constants, from strained cells in the ground state's own method, give the speeds and the Debye temperature. Cahill's model gives the conductivity of a glass, and Slack's formula a rough one for the crystal, with no scattering calculated and the anharmonicity guessed from Poisson's ratio. In our test on 51 measured crystals, with r²SCAN's elastic constants, Slack's was typically off by a factor of 2.6, either way. The ground state's own program gives the stresses. Our own scripts fit the elastic constants to them, and apply the published formulas."}, "structure": {"cell": {"a": 5.853, "b": 8.098, "c": 7.424, "beta": 112.39}, "sites": [["Bi", "4e", 0.0219, 0.1869, 0.367], ["Bi", "4e", 0.4595, 0.5437, 0.7238], ["O", "4e", 0.2299, 0.5321, 0.9871], ["O", "4e", 0.2643, 0.5507, 0.3759], ["O", "4e", 0.2774, 0.2036, 0.2075]], "relaxed_in": "PBEsol", "starting_structure": "a measured one from the Crystallography Open Database"}, "values": {"longitudinal_sound_speed_of_a_polycrystal_in_km/s": 3.38, "shear_sound_speed_of_a_polycrystal_in_km/s": 1.84, "Debye_mean_of_the_sound_speeds_in_km/s": 2.02, "highest_sound_speed_in_any_direction_in_km/s": 4.04, "lowest_sound_speed_in_any_direction_in_km/s": 1.38, "acoustic_impedance_of_a_polycrystal_in_MRayl": 32.1, "Debye_temperature_from_the_elastic_constants_in_K": 238, "least_lattice_thermal_conductivity_at_300_K_by_Cahill's_model_in_W/(m_K)": 0.58, "lattice_thermal_conductivity_at_300_K_by_Slack's_formula_in_W/(m_K)": 1.6}, "notes_on_the_results": {"notes": ["Sound, from the elastic constants by the DFT code's PBEsol: in a polycrystal 3.38 km/s lengthwise and 1.84 in shear, from a bulk modulus of 65.4 GPa, a shear modulus of 32.3 GPa and a density of 9.51 g/cm³. Its acoustic impedance is 32.1 MRayl.", "The three waves' speeds in km/s are 3.45, 2.18 and 1.89 along a; 2.88, 2.25 and 1.63 along b; 3.66, 1.89 and 1.63 along c. Over all directions they range from 1.38 to 4.04.", "Debye temperature: 238 K, from a mean speed of 2.02 km/s, which is over the single crystal's directions and weights the slowest waves most.", "Cahill's model gives 0.58 W/(m K) at 300 K for the conductivity that its lattice would have as a glass, which is roughly the least that it could have.", "Slack's formula gives 1.6 W/(m K) at 300 K, for 20 atoms in the primitive cell and a Grüneisen parameter of 1.70, which is only guessed from Poisson's ratio, 0.29. No scattering of phonons was calculated."]}, "run_times": {"this_calculation": ["PBEsol relaxation in a fixed cell for the elastic constants, 9 runs (20 atoms, 60 k-points): from 6 s (2 steps) to 47 s (6 steps) on 16 vCPUs, summing to 3.5 min."]}}